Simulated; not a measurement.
{"property": "hyperfine couplings of a paramagnetic defect, as ESR and ENDOR would see them", "host": "β-Ga₂O₃", "formula": "Ga2O3", "defect": "Br on a site of O", "symbol": "Br_O", "charge": 2, "spin_S": "1/2", "lies_on": "site 1 of O's 3 kinds (3 Ga at a mean 1.91 Å in the crystal)", "method": "Every coupling is calculated by DFT, and not measured, in the plane-wave PAW program VASP 6.6.1 (a patched build), with the tensors as in Szász, Hornos, Marsman and Gali (Phys. Rev. B 88, 075202). Each is under its method's name: the screened hybrid HSE06; DD-PBE0, an unscreened hybrid with a share of 1/ε∞ = 0.265 of exact exchange (with ε∞ from r²SCAN in our DFT code); the meta-GGA r²SCAN; or the GGA PBEsol. With less exact exchange a trapped carrier tends to spread further. The cell has 170 sites, on r²SCAN's lattice from our DFT code, with the Γ point alone, a cutoff of 405 eV and the PAW files Br_GW, Ga_d_GW and O. The starting structure and the spin came from an earlier search over sites, shapes and spins, in r²SCAN and HSE06 in our DFT code. HSE06 relaxed it at that spin, aiming at forces under 0.05 eV/Å. Each method was then made self-consistent at that one structure and spin, from HSE06's orbitals. The contact term includes VASP's perturbative term for the core's polarisation at O, which VASP finds with a GGA's potential in every method. It leaves out the frozen core's polarisation at Br and Ga. The calculation is scalar-relativistic, with no spin–orbit coupling, and so has no g shift and no orbital term. It has no vibrations either. Nuclear spins, moments and abundances are from EasySpin's table, after Stone (IAEA INDC(NDS)-0658 and 0650).", "lab_check": "For nuclei other than transition-metal guests' own, the method passed its check against 73 measured couplings of 45 centres: HSE06's median error in a coupling's size was 7%, with 65 within 30%. DD-PBE0's was 7%, r²SCAN's 10% and PBEsol's 19%. HSE06's median error in 16 measured quadrupole couplings' sizes was 8%, and 58 of 71 centres had the point group of their source's model. Signs weren't checked, and many of the measured values were read from abstracts or from others' tables. Another 8 measured centres have no finished calculation.", "known_error": "In tests in HSE06 on a few centres, the largest coupling of the atom with the most spin changed by up to 7% in a cell twice as large (5 centres, in SiC, AlN, Si₃N₄ and HfO₂), by up to 3% with a higher cutoff and finer grids (9 centres), and by under 1% when relaxed further (10). In the first two of those tests, weaker couplings changed by up to 11% and 6%. All of those were at the Γ point. For five more centres in smaller cells of InGaZnO₄, In₂O₃ and ZnO, three of them at a mean-value point, the higher cutoff and finer grids changed none by over 4%. In narrower gaps the spin reaches further, and the errors are larger: for Se⁺ in Si, in PBEsol, 512 sites on a mesh changed the nearest Si's coupling by about 20%, and a weaker one by over a factor of two. Each PAW file was tested on a few small radicals or free ions, against all-electron X2C in PySCF in the same functional, with the coupling's operator by our own code. Each isotope below has VASP's error in a for the worst test with s-like spin, and for the worst with pure p or d spin, whose a comes from polarisation alone, where there was such a test. Those errors are percentages of the all-electron HSE06 value, and a positive one lies on the side away from zero. With p or d spin, much of r²SCAN's and PBEsol's difference from HSE06 in a is this error in the core's treatment, so b and the atoms' spins compare the functionals more fairly. The field gradients weren't tested in that way. Quadrupole couplings of B, Zn, Ga, Ge and In may be somewhat off. Searching 47 defects again, with three times the random moves, found a state that was over 0.1 eV lower at 5 of their 154 stable charges (3%), all in oxides.", "definitions": "Couplings are for H = S·A·I, with the state's whole spin S, and include the sign of the isotope's magnetic moment. The isotropic part a is the contact term. The axial part b is half of the dipolar principal value of largest size, so an axial tensor has a + 2b along its axis and a − b across it. At g = 2, 28.0 MHz splits a line by 1 mT. Vzz is the electric field gradient's principal value of largest size, and η is |Vxx − Vyy|/|Vzz|. In the methods other than HSE06, b and Vzz are from the principal values whose axes lie nearest to HSE06's. An atom's spin is the net spin, in electrons, of all the space that is nearer to it than to any other atom, so a vacancy's is shared among its neighbours. The parts by angular momentum are those within its PAW sphere, which misses much of a diffuse orbital and can take in some of a neighbour's. Places are in Å from the defect's middle. They and the axes are in the Cartesian frame of the primitive cell below. A small v is a vacancy.", "notes": ["In the search this charge was never the lowest, at any Fermi level in the gap, so it would be seen only out of equilibrium, as after light or irradiation.", "A list of an atom's neighbours stops at twelve, so more can lie within its range of lengths."], "structure_in_HSE06": {"in_words": "One Br lies 0.59 Å from a 3-fold site of O, with 4 Ga at 2.48 to 3.03 Å and 8 O at 2.51 to 3.05 Å.", "atoms_as_element_x_y_z_spin": ["Br 0.00 0.00 0.00 0.25", "Ga -1.20 0.12 -2.16 0.00", "Ga -0.89 -1.57 1.72 0.00", "O 1.99 -1.30 -0.79 0.65", "Ga -0.87 1.81 1.71 0.01"]}, "spin_on_all_atoms_by_element": {"HSE06": {"Br": 0.25, "Ga": 0.0, "O": 0.75}, "DD-PBE0": {"Br": 0.24, "Ga": 0.0, "O": 0.76}, "r²SCAN": {"Br": 0.25, "Ga": -0.01, "O": 0.75}, "PBEsol": {"Br": 0.25, "Ga": 0.01, "O": 0.74}}, "isotopes": {"⁷⁹Br": {"I": "3/2", "γ/2π_MHz/T": 10.704, "Q_barn": 0.313, "natural_abundance_percent": 50.69, "tests_on_radicals": {"with s-like spin": {"all_electron_a_in_HSE06_MHz": 184, "VASP's_error_percent": {"HSE06": -17, "r²SCAN": -31, "PBEsol": -6}}, "with pure p spin": {"all_electron_a_in_HSE06_MHz": -279, "VASP's_error_percent": {"HSE06": 16, "r²SCAN": 51, "PBEsol": 0}}, "VASP's_error_in_b_in_HSE06_percent": 2}}, "¹⁷O": {"I": "5/2", "γ/2π_MHz/T": -5.774, "Q_barn": -0.0256, "natural_abundance_percent": 0.038, "tests_on_radicals": {"with s-like spin": {"all_electron_a_in_HSE06_MHz": -275, "VASP's_error_percent": {"HSE06": 3, "r²SCAN": 15, "PBEsol": 6}}, "with pure p spin": {"all_electron_a_in_HSE06_MHz": -58.8, "VASP's_error_percent": {"HSE06": 5, "r²SCAN": 69, "PBEsol": 19}}, "VASP's_error_in_b_in_HSE06_percent": 2}}, "⁶⁹Ga": {"I": "3/2", "γ/2π_MHz/T": 10.248, "Q_barn": 0.171, "natural_abundance_percent": 60.108, "tests_on_radicals": {"with s-like spin": {"all_electron_a_in_HSE06_MHz": 1783, "VASP's_error_percent": {"HSE06": -1, "r²SCAN": -3, "PBEsol": 0}}, "with pure p spin": {"all_electron_a_in_HSE06_MHz": -310, "VASP's_error_percent": {"HSE06": 22, "r²SCAN": 31, "PBEsol": 5}}, "VASP's_error_in_b_in_HSE06_percent": -2}}}, "about_the_shells": "No symmetry was imposed on the runs. The approximate point group has those of the crystal's operations that keep the nearby atoms within 0.07 Å (0.2 Å in a flexible network, if its bonds match), and the main spins and their couplings within 15%, in HSE06 or on a mesh if one was run. Spins and tensors are averaged over it, since the supercell and its k-point often have less symmetry than the defect. Where they split like nuclei by more than that, the group found is too low. A shell is the nuclei of one element that lie about as far from the defect's middle and whose principal values match within about 5% of the largest, by symmetry or by chance. Its values are their mean, and its place, neighbours and axis are those of one of them. Only the defect's own atoms, those with the most spin and the most strongly coupled are given, and none that lies nearly as close to the defect's image in the next cell. The values are for one frozen structure, whose spin can be gathered on fewer atoms than ESR finds. A real centre that hops or tunnels between like distortions shows their average, and one on another of the host's sites may differ.", "approximate_point_group": "C1", "shells": [{"nucleus": "⁷⁹Br", "count": 1, "role": "the defect's own", "place_Å": "0.00 0.00 0.00", "from_the_nearest_atom_with_the_most_spin_Å": 2.51, "neighbours": "3 Ga at 2.48 to 2.64 Å and 2 O at 2.51 to 2.81 Å", "spin_on_each_atom": {"HSE06": 0.249, "DD-PBE0": 0.245, "r²SCAN": 0.252, "PBEsol": 0.254}, "spin_in_its_sphere_in_HSE06": {"s": 0.011, "p": 0.195, "d": 0.002}, "isotropic_a_MHz": {"HSE06": 352, "DD-PBE0": 349, "r²SCAN": 389, "PBEsol": 263}, "axial_b_MHz": {"HSE06": 244, "DD-PBE0": 240, "r²SCAN": 247, "PBEsol": 246}, "principal_values_in_HSE06_MHz": [841, 110, 106], "axis_of_b_in_HSE06": "0.82 -0.51 -0.26", "quadrupole_coupling_eQVzz/h_MHz": {"HSE06": 192, "DD-PBE0": 188, "r²SCAN": 191, "PBEsol": 191}, "η_in_HSE06": 0.57}, {"nucleus": "¹⁷O", "count": 1, "role": "the one with the most spin in HSE06", "place_Å": "1.99 -1.30 -0.79", "neighbours": "3 Ga at 1.93 to 2.16 Å", "spin_on_each_atom": {"HSE06": 0.645, "DD-PBE0": 0.656, "r²SCAN": 0.571, "PBEsol": 0.463}, "spin_in_its_sphere_in_HSE06": {"s": 0.014, "p": 0.545}, "isotropic_a_MHz": {"HSE06": -73.3, "DD-PBE0": -74.2, "r²SCAN": -96.7, "PBEsol": -40.5}, "core's_part_of_a_in_HSE06_MHz": 88.2, "axial_b_MHz": {"HSE06": -102, "DD-PBE0": -104, "r²SCAN": -90.8, "PBEsol": -71.4}, "principal_values_in_HSE06_MHz": [-277, 29.3, 27.9], "axis_of_b_in_HSE06": "0.93 -0.31 -0.21", "quadrupole_coupling_eQVzz/h_MHz": {"HSE06": -9.35, "DD-PBE0": -9.6, "r²SCAN": -7.6, "PBEsol": -5.08}, "η_in_HSE06": 0.48}, {"nucleus": "⁶⁹Ga", "count": 1, "place_Å": "2.48 -1.38 1.07", "from_the_nearest_atom_with_the_most_spin_Å": 1.93, "neighbours": "4 O at 1.80 to 1.93 Å", "spin_on_each_atom": {"HSE06": -0.007, "DD-PBE0": -0.007, "r²SCAN": -0.007, "PBEsol": -0.004}, "spin_in_its_sphere_in_HSE06": {"s": -0.003, "p": -0.007}, "isotropic_a_MHz": {"HSE06": -50.4, "DD-PBE0": -50.3, "r²SCAN": -49.3, "PBEsol": -41.8}, "axial_b_MHz": {"HSE06": -1.56, "DD-PBE0": -1.6, "r²SCAN": -1.58, "PBEsol": -1.1}, "principal_values_in_HSE06_MHz": [-53.6, -49.6, -48.2], "axis_of_b_in_HSE06": "0.55 -0.05 0.83", "quadrupole_coupling_eQVzz/h_MHz": {"HSE06": 31.2, "DD-PBE0": 31.6, "r²SCAN": 28.7, "PBEsol": 26.5}, "η_in_HSE06": 0.63}, {"nucleus": "⁶⁹Ga", "count": 1, "place_Å": "2.30 -2.97 -2.12", "from_the_nearest_atom_with_the_most_spin_Å": 2.16, "neighbours": "6 O at 1.92 to 2.16 Å", "spin_on_each_atom": {"HSE06": -0.001, "DD-PBE0": -0.001, "r²SCAN": -0.001, "PBEsol": 0.0}, "spin_in_its_sphere_in_HSE06": {"s": -0.003, "p": -0.002, "d": 0.003}, "isotropic_a_MHz": {"HSE06": -45.6, "DD-PBE0": -45.6, "r²SCAN": -45.8, "PBEsol": -29.0}, "axial_b_MHz": {"HSE06": 2.06, "DD-PBE0": 2.09, "r²SCAN": 1.58, "PBEsol": 1.55}, "principal_values_in_HSE06_MHz": [-47.9, -47.4, -41.5], "axis_of_b_in_HSE06": "-0.20 0.79 0.58", "quadrupole_coupling_eQVzz/h_MHz": {"HSE06": 23.2, "DD-PBE0": 23.5, "r²SCAN": 21.4, "PBEsol": 19.6}, "η_in_HSE06": 0.5}, {"nucleus": "⁶⁹Ga", "count": 1, "place_Å": "2.39 0.22 -2.15", "from_the_nearest_atom_with_the_most_spin_Å": 2.08, "neighbours": "6 O at 1.90 to 2.08 Å", "spin_on_each_atom": {"HSE06": -0.005, "DD-PBE0": -0.005, "r²SCAN": -0.005, "PBEsol": -0.004}, "spin_in_its_sphere_in_HSE06": {"s": -0.002, "p": -0.004, "d": -0.001}, "isotropic_a_MHz": {"HSE06": -32.2, "DD-PBE0": -31.9, "r²SCAN": -33.0, "PBEsol": -32.5}, "axial_b_MHz": {"HSE06": -0.64, "DD-PBE0": -0.66, "r²SCAN": -0.77, "PBEsol": -0.52}, "principal_values_in_HSE06_MHz": [-33.5, -31.8, -31.2], "axis_of_b_in_HSE06": "0.24 0.70 -0.67", "quadrupole_coupling_eQVzz/h_MHz": {"HSE06": 13.8, "DD-PBE0": 14.0, "r²SCAN": 12.3, "PBEsol": 10.8}, "η_in_HSE06": 0.13}, {"nucleus": "⁶⁹Ga", "count": 1, "place_Å": "-0.87 1.81 1.71", "from_the_nearest_atom_with_the_most_spin_Å": 4.91, "neighbours": "5 O at 1.90 to 2.05 Å and 1 Br at 2.64 Å", "spin_on_each_atom": {"HSE06": 0.013, "DD-PBE0": 0.013, "r²SCAN": 0.012, "PBEsol": 0.012}, "spin_in_its_sphere_in_HSE06": {"s": -0.001, "p": 0.002, "d": 0.005}, "isotropic_a_MHz": {"HSE06": -20.9, "DD-PBE0": -20.3, "r²SCAN": -24.9, "PBEsol": -11.8}, "axial_b_MHz": {"HSE06": 3.42, "DD-PBE0": 3.44, "r²SCAN": 3.25, "PBEsol": 2.99}, "principal_values_in_HSE06_MHz": [-24.6, -24.1, -14.1], "axis_of_b_in_HSE06": "-0.24 0.73 0.64", "quadrupole_coupling_eQVzz/h_MHz": {"HSE06": 16.9, "DD-PBE0": 17.0, "r²SCAN": 16.0, "PBEsol": 14.9}, "η_in_HSE06": 0.62}, {"nucleus": "¹⁷O", "count": 1, "place_Å": "4.17 -2.87 -1.66", "from_the_nearest_atom_with_the_most_spin_Å": 2.82, "neighbours": "3 Ga at 1.85 to 1.92 Å", "spin_on_each_atom": {"HSE06": 0.027, "DD-PBE0": 0.026, "r²SCAN": 0.036, "PBEsol": 0.04}, "spin_in_its_sphere_in_HSE06": {"s": 0.001, "p": 0.024}, "isotropic_a_MHz": {"HSE06": -6.46, "DD-PBE0": -6.56, "r²SCAN": -7.67, "PBEsol": -5.0}, "core's_part_of_a_in_HSE06_MHz": 4.0, "axial_b_MHz": {"HSE06": -5.1, "DD-PBE0": -4.99, "r²SCAN": -6.39, "PBEsol": -6.61}, "principal_values_in_HSE06_MHz": [-16.7, -1.48, -1.24], "axis_of_b_in_HSE06": "0.76 -0.43 -0.49", "quadrupole_coupling_eQVzz/h_MHz": {"HSE06": 6.88, "DD-PBE0": 6.88, "r²SCAN": 6.59, "PBEsol": 6.51}, "η_in_HSE06": 0.2}, {"nucleus": "⁶⁹Ga", "count": 1, "place_Å": "-0.89 -1.57 1.72", "from_the_nearest_atom_with_the_most_spin_Å": 3.83, "neighbours": "5 O at 1.90 to 2.07 Å and 1 Br at 2.49 Å", "spin_on_each_atom": {"HSE06": -0.001, "DD-PBE0": -0.001, "r²SCAN": -0.001, "PBEsol": 0.0}, "spin_in_its_sphere_in_HSE06": {"s": -0.001, "p": -0.001}, "isotropic_a_MHz": {"HSE06": -9.22, "DD-PBE0": -9.14, "r²SCAN": -9.93, "PBEsol": -8.04}, "axial_b_MHz": {"HSE06": 0.27, "DD-PBE0": 0.27, "r²SCAN": 0.29, "PBEsol": 0.24}, "principal_values_in_HSE06_MHz": [-9.71, -9.28, -8.68], "axis_of_b_in_HSE06": "0.85 -0.28 -0.45", "quadrupole_coupling_eQVzz/h_MHz": {"HSE06": -9.54, "DD-PBE0": -9.59, "r²SCAN": -9.13, "PBEsol": -8.75}, "η_in_HSE06": 0.57}], "agreement_between_methods": {"about": "Each is against HSE06. The overlap is 1 − Σ|s − s′|/Σ(|s| + |s′|) over all atoms, and is 1 where their spins are the same. The counts and the mean are over the shells above that have a principal value of 5 MHz or more in HSE06, and the mean is of the changes' sizes, in the principal value whose axis lies nearest to that of HSE06's largest. DD-PBE0 has nearly HSE06's share of exact exchange in this host, so their agreement is little test.", "DD-PBE0": {"overlap_of_the_atoms'_spins": 0.99, "shells_with_the_same_sign_of_a": "8 of 8", "same_strongest_shell": true, "mean_change_in_the_largest_principal_value_percent": 1}, "r²SCAN": {"overlap_of_the_atoms'_spins": 0.93, "shells_with_the_same_sign_of_a": "8 of 8", "same_strongest_shell": true, "mean_change_in_the_largest_principal_value_percent": 7}, "PBEsol": {"overlap_of_the_atoms'_spins": 0.82, "shells_with_the_same_sign_of_a": "8 of 8", "same_strongest_shell": true, "mean_change_in_the_largest_principal_value_percent": 20}}, "host_crystal": {"space_group": "C2/m", "primitive_cell_Å": ["0.0000 3.0398 0.0000", "-1.3888 0.0000 5.6410", "6.1283 -1.5199 0.0022"], "supercell_matrix": [[-2, -2, -1], [-4, 1, 0], [1, -1, -2]], "nearest_image_Å": 12.6}, "run_times": ["a rough start in PBEsol or PBEsol+U, an HSE06 relaxation, and the couplings in HSE06 and then in the three other methods, in VASP (170 atoms): 8,133 s on 32 vCPUs (Intel Xeon)."]}